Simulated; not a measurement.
{"material": "amorphous Si₆₂B₂₂C₁₀N₆ at 2.080 g/cm³", "nominal_atomic_percent": {"B": 22.0, "C": 10.0, "N": 6.0, "Si": 62.0}, "how_its_cells_were_made": "Learned potentials (NEPs) cooled 6 melts of about 100 atoms (starting temperature 2900 to 3600 K) at 6.4 to 7.8 K/ps, at the stated density. Of several coolings of each, the amorphous one of lowest energy was annealed by the learned potential PET-MAD. The amorphous ones were 2 from NEP89 and 4 from the NEP fitted to PBEsol. VASP, in r²SCAN+rVV10 without spin, then relaxed each glass's atoms at 0 K. Springs hindered gas molecules from forming while it was hot. The density is an input. So fast a quench leaves far more dangling bonds than a real film has, and the composition may really crystallise or unmix.", "cell": "Number 1 of 6. One cell's values scatter about the glass's.", "atoms_in_the_cell": {"B": 22, "C": 10, "N": 6, "Si": 62}, "structure": {"method": "A learned potential's quench, last relaxed in r²SCAN+rVV10 by our DFT code.", "cubic_cell_side_angstrom": 12.035, "positions_angstrom": {"B": [[2.17, 8.71, 5.37], [2.71, 11.23, 3.95], [5.29, 7.29, 5.97], [9.96, 2.36, 9.73], [6.58, 0.86, 9.5], [9.47, 3.79, 6.16], [4.54, 5.62, 11.35], [3.14, 9.46, 4.16], [9.02, 9.17, 10.84], [10.1, 0.27, 1.52], [7.69, 5.62, 6.16], [5.74, 6.94, 11.25], [2.64, 10.42, 5.57], [9.3, 9.0, 0.48], [8.08, 9.08, 1.64], [8.21, 5.73, 4.49], [5.9, 7.94, 2.39], [6.53, 5.3, 10.81], [1.34, 9.75, 6.56], [9.44, 10.56, 11.7], [11.98, 8.53, 9.47], [11.11, 4.74, 1.13]], "C": [[9.0, 11.74, 0.6], [7.54, 4.99, 12.03], [6.29, 6.24, 6.67], [7.4, 7.72, 1.97], [9.57, 10.41, 10.13], [11.87, 7.63, 10.62], [9.01, 7.76, 11.41], [8.7, 4.78, 7.08], [6.78, 4.9, 9.38], [10.53, 5.21, 12.0]], "N": [[9.26, 3.5, 10.01], [10.48, 1.18, 9.53], [6.62, 0.68, 8.06], [7.82, 0.75, 10.23], [9.72, 6.02, 9.21], [9.09, 2.52, 0.5]], "Si": [[8.53, 4.69, 8.94], [3.18, 5.37, 4.82], [3.91, 5.96, 9.47], [11.55, 10.51, 6.75], [4.46, 3.09, 6.74], [8.07, 1.17, 11.91], [7.56, 6.88, 0.21], [5.84, 9.46, 6.04], [1.59, 8.95, 8.44], [11.92, 11.52, 1.66], [9.37, 1.77, 5.95], [3.59, 11.35, 10.95], [10.96, 0.11, 5.13], [2.19, 3.38, 5.79], [11.27, 3.75, 2.85], [11.51, 6.29, 5.9], [4.11, 10.8, 6.95], [7.08, 4.32, 3.6], [5.81, 1.42, 4.83], [8.54, 7.27, 3.42], [3.59, 6.28, 2.67], [9.12, 4.03, 11.72], [3.51, 2.83, 2.68], [8.04, 10.27, 5.9], [0.71, 8.41, 12.02], [2.13, 6.65, 8.26], [10.42, 9.51, 8.66], [4.24, 4.64, 1.1], [6.5, 4.07, 1.3], [2.47, 7.81, 1.4], [6.56, 7.83, 7.73], [7.99, 11.02, 2.12], [1.53, 10.72, 0.16], [4.93, 8.35, 4.08], [5.15, 7.98, 9.57], [8.78, 8.52, 7.32], [5.98, 1.82, 0.53], [9.36, 10.75, 4.04], [1.19, 5.14, 6.86], [5.55, 5.09, 8.03], [4.75, 7.9, 0.71], [10.14, 4.91, 4.58], [3.26, 7.22, 6.22], [5.86, 11.98, 1.92], [9.62, 2.11, 2.14], [7.99, 2.18, 4.03], [4.69, 10.3, 0.73], [2.79, 10.05, 2.12], [4.92, 3.83, 4.41], [9.81, 6.39, 7.51], [10.47, 8.7, 3.6], [8.16, 0.18, 7.3], [10.35, 6.62, 10.76], [4.17, 0.57, 3.39], [9.2, 0.06, 9.38], [0.1, 8.46, 5.29], [3.71, 9.83, 9.13], [11.15, 9.26, 1.44], [4.82, 1.33, 10.54], [1.31, 2.6, 3.64], [0.88, 0.22, 3.69], [5.23, 0.84, 7.03]]}}, "density": {"method": "It's an input.", "g_per_cm3": 2.08}, "pressure": {"method": "The static pressure at that density, in r²SCAN+rVV10 by our DFT code.", "known_error": "It was within 1.5 GPa of VASP's in 19 films. It depends on the quench, and isn't a prediction of a deposited film's stress.", "gpa": -2.3}, "thermal_conductivity": {"method": "Calculated by the harmonic theory of Allen and Feldman, in r²SCAN+rVV10 without spin, by our plane-wave PAW DFT code. That relaxed the cell's atoms again at its volume, to 0.003 eV/Å, and found its force constants by perturbation theory, at 500 eV and the k-point (¼, ¼, ¼). They were interpolated to 4×4×4 wavevectors. The long-ranged forces of the Born charges are left out in this cell, where the filled and empty levels at that k-point, which may be a defect's, lie within 0.5 eV, and the levels there are smeared by 0.05 eV. A mode's diffusivity sums its couplings to the others by the heat flux, and we gave that sum's delta function a Gaussian's standard deviation of 1.3 meV, which is four spacings of the lower half of the modes. The modes have Bose–Einstein statistics, and the structure is frozen at every temperature. Anharmonicity, the long free paths of sound waves, any electrons' heat and a film's interfaces are left out.", "known_error": "It failed its check, and can read far too low. For 17 films of silicon nitride, silicon and carbon at room temperature, it gave a median 0.7 of the measured value, and 0.4 to 1.0 for eight in ten. It told them apart no better than one constant does. Hydrogenated silicon came out at a third of the measured value, and a bulk diamond-like carbon at under a tenth. Three carbon films read 0.8 to 1.5 at room temperature, and 0.4 to 0.9 at 100 K.", "cautions": ["Some of these results are doubtful; see the notes after them."], "at_300_k_w_per_m_k": 0.64, "along_x_y_and_z_at_300_k_w_per_m_k": [0.591, 0.631, 0.698], "by_temperature_w_per_m_k": {"100 K": 0.344, "150 K": 0.476, "200 K": 0.557, "250 K": 0.607, "300 K": 0.64, "400 K": 0.677, "500 K": 0.696, "600 K": 0.707}, "notes_on_the_results": {"cautions": ["In this cell, halving or doubling the Gaussian changes the value at 100 K by 12%."]}}, "notes_on_the_results": {"remarks": ["The cells that count have small voids, as 2% of their volume lies over 2.5 Å from any atom."]}, "run_times": ["r²SCAN+rVV10 relaxation, perturbation theory and Allen–Feldman sums in our DFT code (100 atoms): 561 s on 16 vCPUs (AMD EPYC)."]}